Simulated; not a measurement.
{"formula": "HgSnSe", "space_group": "Cmcm", "property": "optical response and colour of a metal", "method": {"name": "r²SCAN+rVV10", "program": "dft", "known_error": "In our tests on 21 metals, its reflectance near 633 nm missed the measured one by 4 percentage points in the median, but by 19 to 28 in copper, TiN and AuAl₂, and in an earlier test by 38 in VN."}, "notes": ["The spectrum is that of independent particles, without local fields or spin–orbit coupling. The free electrons' damping isn't calculated, but taken as 0.1 eV. The transitions between bands are smeared by 0.1 eV, and their lifetimes, which would smooth peaks and dips, are left out.", "A reflectance is a flat surface's at normal incidence, and the colour is that of its mirror reflection in daylight. They and ε are means over polarisations. The film is free-standing and has that mean ε, and the sunlight is AM1.5G. The sphere is far smaller than the wavelength, and a value for a range is a mean over photon energy."], "caution": "Some of these results are doubtful; see the notes after them.", "structure": {"cell": {"a": 4.089, "b": 13.084, "c": 6.114}, "sites": [["Hg", "4a", 0, 0, 0], ["Sn", "4c", 0, 0.3337, 0.25], ["Se", "4c", 0, 0.6942, 0.25]], "relaxed_in": "r²SCAN+rVV10", "starting_structure": "a calculated one from the Alexandria database"}, "values": {"unscreened_plasma_energy_of_free_electrons_eV": null, "polarisation_of_plasmon_and_onset": "none, as they are those of the mean ε", "lowest_plasmon_eV": null, "interband_onset_eV": null, "reflectance_percent": {"450 nm": 54, "550 nm": 51, "633 nm": 50, "650 nm": 51}, "permittivity_at_633_nm": {"ε1": 15, "ε2": 23}, "interband_ε2": {"0.5 eV": 2.1, "0.75 eV": 7.9, "1 eV": 8.7, "1.25 eV": 11, "1.5 eV": 16, "2 eV": 23, "3 eV": 23, "5 eV": 6.4}, "colour_CIELAB": {"L*": 77, "a*": 0, "b*": -3, "C*": 3}, "sunlight_absorbed_by_an_opaque_piece_percent": 51, "daylight_through_a_10_nm_film_percent": 19, "width_of_hyperbolic_range_eV": 0.0, "absorption_of_a_small_sphere_in_water_um2_per_um3": {"400 to 700 nm": 8.1, "700 to 1350 nm": 2.0}, "mean_interband_ε2_from_800_to_2500_nm": 9.3}, "ground_state": {"method": "r²SCAN+rVV10", "program": "dft", "energy_above_hull_meV_per_atom": 67, "magnetic_order": "none"}, "notes_on_the_results": {"notes": ["In this method it is a semimetal, whose few free carriers depend on how the Fermi level is smeared. Their plasma energy comes out about 1.2 eV (1.2 along a, 1.4 along b and 0.8 along c), which is too rough to count as a value, and the plasmon gets none either.", "Up to 8 eV, the mean ε₂ of the transitions between bands has a local peak of 24 at 2.9 eV. It is already over 1 at 0.3 eV, the lowest energy that is looked at, so no onset is given.", "At 633 nm, by axis, ε is 21 + 19i along a, 13 + 13i along b and 10 + 38i along c. Depending on the polarisation, it reflects 49% along a, 42% along b and 60% along c, a contrast of 18 points.", "The absorption of a small sphere of it in water has no strong, clear peak between 0.5 and 5 eV, but rises to 84 μm² per μm³ by 5 eV. The sphere's plasmon needs ε₁ near −3.5 and a small ε₂.", "From 2.41 eV to 3.22 eV, ε₁ is negative for one polarisation and positive for another. But to count as hyperbolic it has to be larger in size than ε₂ in both, and no such range is 0.05 eV wide. Within that stretch it comes nearest at 2.95 eV, where ε is 6.1 + 25i along a, 7.4 + 24i along b and −6.5 + 21i along c.", "The remaining notes are on the crystal's structure and ground state.", "Another structure of this formula, one from Alexandria in space group Cmme, lies 24 meV per atom below the crystal."]}, "run_times": {"this_property": ["r²SCAN+rVV10 single point with independent-particle optics (6 atoms, 384 k-points, 97 bands, k·p interpolation between the k-points): 81 s on 4 vCPUs (AMD EPYC)."]}}